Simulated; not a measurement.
{"formula": "Gd3BiO4Br4", "space_group": "Amm2", "property": "Bader charges", "method": {"name": "r²SCAN+rVV10, with Bader's analysis of the density", "program": "our DFT code", "known_error": "In our tests on over 100 crystals, our DFT code's and VASP's mean charges of an element differed by 0.01 e in the median, and by about 0.3 e at most, in perchlorates, where our DFT code's match a calculation with all the electrons."}, "notes": ["Sites are numbered by element in the order of the structure's list, and are given only where an element's atoms differ by 0.05 e or more.", "A Bader charge is not an oxidation state: in a salt it's usually smaller, and in an alloy it also counts how the atoms share the space.", "Our own script averages the atoms' charges, and gives any maximum of the density on a bond between two like atoms of a non-metal or metalloid to those atoms.", "The values leave out spin–orbit coupling.", "The remaining notes are on the crystal's structure and ground state.", "Without spin–orbit coupling, a wide gap in r²SCAN+rVV10 of an oxide of Bi is typically within about 10% of the measured edge of absorption.", "With spin–orbit coupling a gap in r²SCAN+rVV10 is usually too narrow, so it needn't be nearer the real one than the gap without.", "r²SCAN+rVV10 can choose the wrong magnetic order, or give one to a crystal that really has none."], "caution": "The crystal's structure or ground state is in some doubt; see the notes after the results.", "values": {"mean_charges_e": {"Gd": 2.11, "Bi": 1.89, "O": -1.33, "Br": -0.73}, "charges_of_unlike_sites_e": {"O1": -1.35, "O2": -1.3, "O3": -1.33}, "mean_basin_volumes_Å3": {"Gd": 15.5, "Bi": 19.1, "O": 12.1, "Br": 32.9}}, "structure": {"cell": {"a": 3.884, "b": 7.8, "c": 16.206}, "sites": [["Gd", "2a", 0, 0, 0], ["Gd", "4e", 0.5, 0.248, 0.1463], ["Bi", "2a", 0, 0, 0.5003], ["O", "2b", 0.5, 0, 0.0752], ["O", "2b", 0.5, 0, 0.5728], ["O", "4d", 0, 0.2465, 0.5734], ["Br", "2a", 0, 0, 0.2436], ["Br", "2a", 0, 0, 0.7402], ["Br", "4e", 0.5, 0.2321, 0.9011]], "relaxed_in": "r²SCAN+rVV10", "starting_structure": "a calculated one, made by putting other elements into a structure from the Materials Project or the Crystallography Open Database and relaxing it with the learned potential PET-OMat"}, "ground_state": {"method": "r²SCAN+rVV10", "program": "our DFT code", "energy_above_hull_meV_per_atom": 0, "magnetic_order": "antiferromagnetic", "kind_of_order_is_decided_in_this_method": false}, "notes_on_the_results": {"notes": ["The remaining notes are on the crystal's structure and ground state.", "The crystal's relaxation moved far from the starting structure.", "The magnetic order is undecided, since the lowest states are too close to rank with confidence.", "The gap depends on the order: in r²SCAN+rVV10 and on the same k-points, another state, with a net moment of 7.0 μB per formula unit, has a gap that is 0.08 eV narrower."]}, "run_times": {"this_property": ["Our DFT code, r²SCAN+rVV10 single point with Bader charges (24 atoms, 120 k-points, spin-polarised): 4.7 min on 16 vCPUs (Intel Xeon)."]}}